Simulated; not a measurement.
{"formula": "Eu", "space_group": "Im-3m", "property": "relaxed structure and ground state", "method": {"name": "PBEsol", "program": "dft", "in_general": "The crystal is relaxed with density functional theory in a plane-wave PAW code, using PBEsol, a GGA functional, with spin. DFT starts from a learned potential's guess (PET-MAD or PET-OMat) where that lies near the starting structure, and from the starting structure too where the guess goes far. A few collinear magnetic orders are tried wherever a moment survives, and the relaxation keeps the starting symmetry unless such an order lowers it. All this is at 0 K, for perfectly ordered crystals, without zero-point energy, spin–orbit coupling, a Hubbard U or long-range dispersion forces.", "caveats": ["PBEsol puts Eu's filled 4f levels too high, which narrows the gap of a compound of divalent Eu or closes it, and its volume can be 10% too small."]}, "notes": ["PBEsol puts Eu's filled 4f levels too high, which narrows the gap of a compound of divalent Eu or closes it, and its volume can be 10% too small."], "caution": "Some of these results are doubtful; see the notes after them.", "structure": {"cell": {"a": 4.238}, "sites": [["Eu", "2a", 0, 0, 0]], "relaxed_in": "PBEsol", "starting_structure": "a measured one from the Crystallography Open Database", "before_relaxation": {"space_group": "Im-3m", "cell": {"a": 4.551}, "sites": [["Eu", "2a", 0, 0, 0]]}}, "values": {"volume_Å3_per_atom": 38.05, "density_g_per_cm3": 6.63, "formation_energy_eV_per_atom": 0.0, "band_gap_eV": 0.0, "magnetic_order": "antiferromagnetic", "net_spin_moment_μB_per_formula_unit": 0.0, "largest_atomic_spin_moment_μB": 7.03}, "measured": ["Measured at 5 K: a = 4.551 Å (Wyckoff, Crystal Structures, volume 1, 1963; COD 9008534). The relaxed volume is 19.2% smaller."], "notes_on_the_results": {"notes": ["Relaxed Eu: space group Im-3m, 1 atom in the primitive cell, 38.05 Å³ per atom, 6.63 g/cm³", "Neighbours: Eu has 14 Eu (8 at 3.67 and 6 at 4.24 Å).", "Formation energy: 0.000 eV per atom, from bcc Eu (space group Im-3m, antiferromagnetic in PBEsol).", "Magnetism: antiferromagnetic, with no net moment. Spins are opposed in 1/4 of the Eu–Eu pairs at 3.67 Å and in 1/3 at 4.24 Å. The spins form (110) layers 3.0 Å apart, two up and two down. The moments within atomic spheres, whose radii are about 0.4 of each atom's shortest bond and so grow with it, are Eu ±7.03 μB.", "This is the lowest state found from eight collinear starts. On the structure relaxed from parallel spins, rougher runs with fewer k-points give the states these energies in meV per Eu, by the share of Eu–Eu pairs that are opposed: this order (1/4 at 3.67 Å and 1/3 at 4.24 Å), −14.2; parallel, 0; half at 3.67 Å and 2/3 at 4.24 Å, +11.9; 3/4 at 3.67 Å and 1/3 at 4.24 Å, +23; all at 3.67 Å and none at 4.24 Å, +48. With each relaxed and with the full k-points, this state lies 15.3 meV per Eu below parallel spins. The list leaves out further states, from +24 up.", "By our own fit to the orders' energies, the couplings compete. So a non-collinear order, which this search leaves out, may be lower.", "This order strains the crystal by up to 1.0% and shifts atoms by up to 0.02 Å, which is averaged out in the structure above.", "Band gap (PBEsol): none, so it is a metal. The density of states at the Fermi level, averaged over about 0.1 eV, is 1.14 per eV per atom."], "on_the_method": {"caveats": ["By our own fit to the orders' energies, the couplings compete. So a non-collinear order, which this search leaves out, may be lower."]}}, "run_times": {"this_calculation": ["The learned potential PET-OMat, first guess at the structure, which DFT may not use (1 atom): 11 s on 4 vCPUs (AMD EPYC).", "PBEsol single point, 12 runs (spin-polarised): from 2 s (1 atom, 6×6×6 k-mesh) to 38 s (4 atoms, 432 k-points, light settings) on 4 vCPUs, summing to 2.2 min.", "PBEsol relaxation, 5 runs (spin-polarised): from 12 s (1 atom, 20×20×20 k-mesh, 4 steps) to 2.5 min (4 atoms, 300 k-points, 10 steps) on 4 vCPUs, summing to 5.2 min.", "PBEsol relaxation, 2 runs (spin-polarised, 4 steps): 39 s (2 atoms, 4,000 k-points) and 78 s (4 atoms, 2,000 k-points) on 16 vCPUs (AMD EPYC).", "PBEsol single point with band energies (4 atoms, 2,000 k-points, bands at 289 k-points, spin-polarised): 52 s on 16 vCPUs (Intel Xeon).", "Together these used 75 vCPU-minutes."]}}